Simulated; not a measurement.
{"formula": "KCuPO4", "space_group": "P2_1", "property": "magnetic ground state among collinear orders", "method": {"name": "r²SCAN+U (U = 3 eV on Cu)", "program": "dft", "known_error": "It can choose the wrong order, or give one to a crystal that really has none, and on three antiferromagnets of divalent Cu in our tests, r²SCAN with a U made the strongest coupling 1.3 to 1.9 times the measured one. Its competing phases and elements may have used any of our builds. Put on one zero, their energies agreed within 0.13 meV per atom in nine of ten, but about one magnetic run in fifty ended in another state."}, "notes": ["The moments are spins alone, and a site's is that within a sphere whose radius is about 0.4 of its atom's shortest bond.", "A label such as Cu1 counts that element's sites, in the structure's order.", "A real form can lie above another if it is made at high pressure or temperature. DFT can also misrank two forms, as r²SCAN puts rutile above anatase, and hcp Co above bcc.", "In our tests on ten oxides and oxychlorides of divalent Cu, the gap in r²SCAN with a U missed measured ones by 0.4 eV on average, and was from 1.0 too narrow to 0.4 too wide."], "caution": "Some of these results are doubtful; see the notes after them.", "values": {"magnetic_order": "antiferromagnetic", "kind_of_order_is_decided_in_this_method": true, "net_moment_μB_per_formula_unit": 0.0, "site_moments_μB": {"Cu1": [0.73, -0.73], "Cu2": [0.72, -0.72], "O2": [0.05, -0.05], "O3": [0.03, -0.03], "O4": [0.04, -0.04], "O5": [0.03, -0.03], "O6": [0.05, -0.05], "O7": [0.05, -0.05]}, "list_of_orders": [{"order": "the ground state's order (spins opposed in all of the Cu1–Cu2 pairs at 3.60 Å, all at 3.95 Å, all of the Cu2–Cu2 pairs at 5.29 Å and none of the Cu1–Cu1 pairs at 5.56 Å)", "energy_meV_per_magnetic_atom": -14.9}, {"order": "spins opposed in all of the Cu1–Cu2 pairs at 3.60 Å, none at 3.95 Å, all of the Cu2–Cu2 pairs at 5.29 Å and all of the Cu1–Cu1 pairs at 5.56 Å", "energy_meV_per_magnetic_atom": -14.4}, {"order": "spins opposed in all of the Cu1–Cu2 pairs at 3.60 Å, all at 3.95 Å, none of the Cu2–Cu2 pairs at 5.29 Å and none of the Cu1–Cu1 pairs at 5.56 Å", "energy_meV_per_magnetic_atom": -14.0}, {"order": "parallel spins", "energy_meV_per_magnetic_atom": 0}]}, "structure": {"cell": {"a": 4.949, "b": 9.676, "c": 8.266, "beta": 92.84}, "sites": [["K", "2a", 0.2205, 0, 0.2669], ["K", "2a", 0.2367, 0.149, 0.7583], ["Cu", "2a", 0.2338, 0.7803, 0.9178], ["Cu", "2a", 0.3467, 0.379, 0.4072], ["P", "2a", 0.2639, 0.6908, 0.5619], ["P", "2a", 0.2487, 0.462, 0.0443], ["O", "2a", 0.0355, 0.2232, 0.4401], ["O", "2a", 0.0885, 0.3373, 0.9725], ["O", "2a", 0.147, 0.591, 0.9532], ["O", "2a", 0.1945, 0.4808, 0.2255], ["O", "2a", 0.3106, 0.5343, 0.5569], ["O", "2a", 0.4129, 0.773, 0.4323], ["O", "2a", 0.4451, 0.9426, 0.9781], ["O", "2a", 0.4218, 0.7476, 0.7212]], "relaxed_in": "r²SCAN+U (U = 3 eV on Cu)", "starting_structure": "a calculated one from the Open Quantum Materials Database"}, "ground_state": {"method": "r²SCAN+U", "program": "dft", "energy_above_hull_meV_per_atom": 9}, "notes_on_the_results": {"notes": ["By their coarse meshes of k-points, the list's energies can be several meV off.", "The crystal lies 9 meV per atom above another structure of this formula, a measured one (COD 8104472) in space group Pbca.", "Spins are opposed in all of the Cu1–Cu2 pairs at 3.60 Å and in all at 3.95 Å.", "This is the lowest state found from 19 collinear starts. The list's distances and energies, per Cu, are from rougher runs with fewer k-points, on the structure relaxed from parallel spins. With the two compared states relaxed and with the full k-points, this state lies 15.6 meV per Cu below parallel spins. The list leaves out further states, from −13.9 up.", "The electrons with a U may settle in several states, and this is the lowest that a search found in this cell."]}}